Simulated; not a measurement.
{"formula": "BaInSb", "space_group": "Cm", "property": "band gap", "method": {"name": "HSE06, without phonons or spin–orbit coupling, but for the values that name the coupling", "program": "dft", "known_error": "In our tests on 27 semiconductors to which it gave under 1 eV, HSE06 missed the measured gap by 0.2 eV on average."}, "notes": ["HSE06's band edges were sought on its k-mesh, at points where the ground state's bands lie at or near their edges, and where its own levels pointed to a narrower gap. So a place that symmetry doesn't fix is usually taken from those bands, and is only rough.", "The change that spin–orbit coupling makes to the gap is from HSE06 made self-consistent with it.", "In our tests on 16 gaps under 4 eV, HSE06 with the coupling was 0.2 eV narrower than measured on average, and it can be 1 eV narrower in an ionic crystal.", "Coordinates of k are in the reciprocal axes of the conventional cell."], "values": {"band_gap_eV": 0.53, "gap_type": "indirect", "valence_top_at": "near k = (0.83, 0, −0.22)", "conduction_bottom_at": "zone-boundary point k = (0, 0, 0.5)", "least_direct_gap_eV": 0.92, "least_direct_gap_at": "near k = (0.77, 0, −0.24)", "band_gap_with_spin_orbit_eV": 0.46, "least_direct_gap_with_spin_orbit_eV": 0.83}, "structure": {"cell": {"a": 12.721, "b": 4.931, "c": 7.02, "beta": 108.34}, "sites": [["Ba", "2a", 0, 0, 0], ["Ba", "2a", 0.3688, 0, 0.4315], ["In", "2a", 0.0908, 0, 0.5456], ["In", "2a", 0.6595, 0, 0.8847], ["Sb", "2a", 0.2945, 0, 0.8957], ["Sb", "2a", 0.6571, 0, 0.3371]], "relaxed_in": "r²SCAN+rVV10", "starting_structure": "a calculated one from the Alexandria database"}, "ground_state": {"method": "r²SCAN+rVV10", "program": "dft", "energy_above_hull_meV_per_atom": 61, "band_gap_eV": 0.4, "band_gap_with_spin_orbit_eV": 0.34, "magnetic_order": "none"}, "notes_on_the_results": {"notes": ["The remaining notes are on the crystal's structure and ground state.", "Another structure of this formula, one from Alexandria in space group Pnma, lies 61 meV per atom below the crystal."]}, "run_times": {"this_property": ["HSE06 single point with band energies, 2 runs (6 atoms): 9 s (30 k-points, bands at 3 k-points) and 48 s (100 k-points, bands at 8 k-points) on 16 vCPUs (Intel Xeon).", "HSE06+SOC single point with band energies (6 atoms, 30 k-points, bands at 3 k-points): 3.4 min on 16 vCPUs (Intel Xeon).", "Together these used 70 vCPU-minutes."]}}